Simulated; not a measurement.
{"formula": "Ni4GeSi3", "space_group": "P2_1/m", "property": "Bader charges", "method": {"name": "r²SCAN, with Bader's analysis of the density", "program": "our DFT code", "known_error": "In our tests on over 100 crystals, our DFT code's and VASP's mean charges of an element differed by 0.01 e in the median, and by about 0.3 e at most, in perchlorates, where our DFT code's match a calculation with all the electrons."}, "notes": ["Sites are numbered by element in the order of the structure's list, and are given only where an element's atoms differ by 0.05 e or more.", "A Bader charge is not an oxidation state: in a salt it's usually smaller, and in an alloy it also counts how the atoms share the space.", "Our own script averages the atoms' charges, and gives any maximum of the density on a bond between two like atoms of a non-metal or metalloid to those atoms.", "Electrons between the atoms, as in an electride, count as an atom's unless the density has a maximum there."], "structure": {"cell": {"a": 5.175, "b": 3.358, "c": 11.275, "beta": 90.07}, "sites": [["Ni", "2e", 0.0057, 0.25, 0.0925], ["Ni", "2e", 0.0125, 0.25, 0.592], ["Ni", "2e", 0.4964, 0.25, 0.6533], ["Ni", "2e", 0.5126, 0.25, 0.1521], ["Ge", "2e", 0.1838, 0.25, 0.2921], ["Si", "2e", 0.183, 0.25, 0.7939], ["Si", "2e", 0.6801, 0.25, 0.9586], ["Si", "2e", 0.6818, 0.25, 0.4604]], "relaxed_in": "r²SCAN", "starting_structure": "an ordered model of a disordered alloy, made by putting other elements into a structure from the Materials Project or the Crystallography Open Database and relaxing it with the learned potential PET-OMat"}, "values": {"mean_charges_e": {"Ni": -0.42, "Ge": 0.18, "Si": 0.49}, "charges_of_unlike_sites_e": {"Ni1": -0.42, "Ni2": -0.34, "Ni3": -0.45, "Ni4": -0.45, "Si1": 0.46, "Si2": 0.5, "Si3": 0.51}, "mean_basin_volumes_Å3": {"Ni": 12.0, "Ge": 13.8, "Si": 12.1}}, "ground_state": {"method": "r²SCAN", "program": "our DFT code", "energy_above_hull_meV_per_atom": 23, "magnetic_order": "none"}, "run_times": {"this_property": ["Our DFT code, r²SCAN single point with Bader charges (16 atoms, 462 k-points): 23 s on 16 vCPUs (AMD EPYC)."]}}